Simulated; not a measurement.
{"formula": "CuInTe2", "space_group": "Pmn2_1", "property": "band gap", "method": {"name": "HSE06, without phonons or spin–orbit coupling, but for the values that name the coupling", "program": "dft", "known_error": "In our tests on 80 compounds of Cu or Ag, HSE06 missed the measured gap by 0.35 eV on average, and was usually too narrow."}, "notes": ["The change that spin–orbit coupling makes to the gap is from HSE06 made self-consistent with it.", "Coordinates of k are in the reciprocal axes of the conventional cell.", "The remaining notes are on the crystal's structure and ground state.", "r²SCAN+rVV10 puts Cu's and Ag's filled d levels too high, so such a compound's gap is typically 0.6 to 1.1 eV too narrow, and can close."], "caution": "Some of these results are doubtful; see the notes after them.", "structure": {"cell": {"a": 4.399, "b": 8.812, "c": 6.174}, "sites": [["Cu", "2a", 0, 0.1095, 0], ["In", "2a", 0, 0.6461, 0.0336], ["Te", "2a", 0, 0.3549, 0.2373], ["Te", "2a", 0, 0.9, 0.2892]], "relaxed_in": "r²SCAN+rVV10", "starting_structure": "a calculated one from the Alexandria database"}, "values": {"band_gap_eV": 0.35, "gap_type": "indirect, but nearly direct", "valence_top_at": "zone-boundary point k = (0, 0.5, 0)", "conduction_bottom_at": "Γ", "least_direct_gap_eV": 0.36, "least_direct_gap_at": "Γ", "band_gap_with_spin_orbit_eV": 0.24, "gap_type_with_spin_orbit": "direct, or nearly so", "least_direct_gap_with_spin_orbit_eV": 0.24}, "measured": ["Measured on CuInTe2 (I-42d): band gap 0.95 eV.", "Measured on CuInTe2 (I-42d): band gap 0.98 eV.", "Measured on CuInTe2 (I-42d): band gap 1.0 eV."], "ground_state": {"method": "r²SCAN+rVV10", "program": "dft", "energy_above_hull_meV_per_atom": 49, "band_gap_eV": 0.0, "band_gap_with_spin_orbit_eV": 0.0, "magnetic_order": "none"}, "notes_on_the_results": {"notes": ["In so narrow a gap the coupling may have inverted the bands, which this calculation doesn't check.", "The remaining notes are on the crystal's structure and ground state.", "The crystal lies 49 meV per atom above another structure of this formula, a measured one (COD 1542207) in space group I-42d."]}, "run_times": {"this_property": ["HSE06 single point with band energies, 7 runs (8 atoms): from 36 s (45 k-points, bands at 7 k-points) to 61 s (90 k-points, bands at 6 k-points) on 16 vCPUs (AMD EPYC), summing to 5.6 min.", "HSE06 single point, 2 runs (8 atoms): 38 s (45 k-points) and 78 s (90 k-points) on 16 vCPUs (AMD EPYC).", "HSE06+SOC single point with band energies, 4 runs (8 atoms, 45 k-points): from 2.0 min (bands at 2 k-points) to 3.9 min (bands at 7 k-points) on 32 vCPUs (AMD EPYC), summing to 12 min.", "Together these used 8.6 vCPU-hours."]}}